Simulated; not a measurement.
{"formula": "Co2Ni5Rh", "space_group": "Pbam", "property": "relaxed structure and formation energy", "method": {"name": "r²SCAN", "program": "dft", "known_error": "On magnetic metals in our tests, it missed measured formation enthalpies by 0.08 eV per atom and volumes by 2% on average. Its competing phases and elements may have used any of our builds. Put on one zero, their energies agreed within 0.13 meV per atom in nine of ten, but about one magnetic run in fifty ended in another state."}, "notes": ["A learned potential took the relaxation's first steps, and DFT finished it. No distortion of lower symmetry was looked for, except any that an order of spins or orbitals brings, so the crystal may be unstable against one.", "The hull is built from a list of measured and predicted phases of these elements, in the same method. Most of those were relaxed by a learned potential and then loosely by DFT, which in a few left the potential's cell as it was.", "In our tests the cohesive energies of 22 transition metals missed by 0.4 eV per atom on average, and a compound carries its elements' errors in proportion.", "The states at the Fermi level are averaged over about 0.1 eV.", "A label such as Ni1 counts that element's sites, in the structure's order.", "The formation energy is relative to ferromagnetic fcc Co (lower in r²SCAN than its usual form), ferromagnetic fcc Ni and fcc Rh.", "Our list of phases has no other structure of this formula, so none was compared.", "r²SCAN puts the magnetic metals Cr, Fe and Co too low in energy beside many of their compounds, so one that has been made can seem unstable, most of all where that element is among its competing phases. In our tests, the formation energies of CoSb, Co₂P, Zr₂Co, HfCo₂, FeGe, FeSi and Cr₃Si lay about 0.1 to 0.2 eV per atom above measured ones, but those of Pt's alloys with Cr or Fe (CrPt₃, FePt, FePt₃ and Fe₃Pt) lay about as far below.", "The calculation leaves out spin–orbit coupling, which is strong on Rh, and can change or remove the moments, and with them the order and any gap.", "r²SCAN can give a metal moments that are too large, or that the real one lacks, and can choose the wrong order."], "values": {"formation_energy_eV_per_atom": -0.002, "energy_above_hull_meV_per_atom": 12, "cohesive_energy_eV_per_atom": 4.77, "band_gap_eV": 0.0, "states_at_fermi_level_per_eV_per_atom": 0.77, "unenhanced_sommerfeld_coefficient_mJ_per_K2_per_mol_of_atoms": 1.81, "density_g_per_cm3": 9.59, "volume_Å3_per_atom": 11.13, "magnetic_order": "ferromagnetic", "kind_of_order_is_decided_in_this_method": true, "net_moment_μB_per_formula_unit": 8.6, "dimensions_of_bonding": 3, "is_polar": false, "nearest_neighbours_Å": {"Co–Ni": 2.45, "Ni–Ni": 2.46, "Co–Rh": 2.51}, "neighbours": {"Co": "10 Ni at 2.45 to 2.59 Å and 2 Rh at 2.51 Å [cuboctahedron]", "Ni1": "6 Ni (4 at 2.48 and 2 at 2.52 Å), 4 Co at 2.51 Å and 2 Rh at 2.53 Å [cuboctahedron]", "Ni2": "6 Ni (2 at 2.46, 2 at 2.48 and 2 at 2.50 Å), 4 Co (2 at 2.47 and 2 at 2.59 Å) and 2 Rh at 2.54 Å [cuboctahedron]", "Ni3": "4 Co (2 at 2.45 and 2 at 2.51 Å), 7 Ni at 2.46 to 2.53 Å and 1 Rh at 2.55 Å [cuboctahedron]", "Rh": "4 Co at 2.51 Å and 8 Ni (2 at 2.53, 4 at 2.54 and 2 at 2.55 Å) [cuboctahedron]"}, "shortest_distances_of_other_pairs_Å": {"Co–Co": 3.47, "Rh–Rh": 3.47}, "lowest_mixture_of_other_formulas": [{"formula": "CoNi8", "space_group": "I4/mmm", "share_of_atoms": 0.67, "formation_energy_eV_per_atom": -0.007, "structure_is_from": "Alexandria"}, {"formula": "Co7Rh6", "space_group": "R-3m", "share_of_atoms": 0.271, "formation_energy_eV_per_atom": -0.029, "structure_is_from": "our own calculations"}, {"formula": "CoNi", "space_group": "Pmma", "share_of_atoms": 0.059, "formation_energy_eV_per_atom": -0.024, "structure_is_from": "our own calculations"}], "energy_above_that_mixture_meV_per_atom": 12}, "structure": {"cell": {"a": 5.066, "b": 10.127, "c": 3.471}, "sites": [["Co", "4g", 0.2503, 0.128, 0], ["Ni", "2b", 0, 0, 0.5], ["Ni", "4g", 0.2379, 0.8721, 0], ["Ni", "4h", 0.0079, 0.2487, 0.5], ["Rh", "2d", 0, 0.5, 0.5]], "relaxed_in": "r²SCAN", "before_relaxation": {"source": "a calculated one from the Alexandria database", "space_group": "Pbam", "cell": {"a": 5.085, "b": 10.153, "c": 3.55}, "sites": [["Co", "4g", 0.2472, 0.1281, 0], ["Ni", "2b", 0, 0, 0.5], ["Ni", "4g", 0.2409, 0.8724, 0], ["Ni", "4h", 0.0047, 0.249, 0.5], ["Rh", "2d", 0, 0.5, 0.5]]}}, "run_times": {"relaxation_and_ground_state": ["The learned potential PET-OMat, first guess at the structure, which DFT may not use (16 atoms): 9 s on 4 vCPUs (AMD EPYC).", "r²SCAN single point, 2 runs (16 atoms): 17 s (180 k-points, light settings) and 50 s (60 k-points, spin-polarised) on 4 vCPUs (Intel Xeon).", "r²SCAN single point, 48 runs (spin-polarised): from 13 s (16 atoms, 180 k-points, light settings) to 2.0 min (32 atoms, 96 k-points, light settings) on 16 vCPUs, summing to 41 min.", "r²SCAN relaxation, 4 runs (16 atoms, spin-polarised): from 67 s (216 k-points, 10 steps) to 2.6 min (216 k-points, 7 steps) on 16 vCPUs (Intel Xeon), summing to 8.2 min.", "r²SCAN single point, 3 runs (16 atoms, 180 k-points, spin-polarised, light settings): 2.2 to 11 min each on 16 vCPUs (Intel Xeon), summing to 16 min.", "r²SCAN single point with band energies (16 atoms, 512 k-points, bands at 240 k-points, spin-polarised): 98 s on 16 vCPUs (Intel Xeon).", "Together these used 18 vCPU-hours."]}}